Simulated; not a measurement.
{"formula": "Cd3(AsO4)2", "space_group": "P2_1/c", "property": "point defect", "of": {"defect": "interstitial H"}, "method": {"name": "r²SCAN supercell at one k-point, searched from several starting structures in PBEsol, corrected for its size, and set against HSE06's band edges", "program": "VASP 6.6.1, with our DFT code for the band edges and the permittivity, and pydefect 0.10.1 for the correction", "known_error": "Hydrogen's levels were 0.07 eV from measured ones on average in eight semiconductors, though in wide gaps it came out deep where a shallow state is also seen; formation energies were 0.5 eV off for Schottky and Frenkel pairs, nearly all in halides, and a like calculation of neutral oxygen vacancies was 0.8 eV off."}, "notes": ["Charges from +1 to −1 were calculated, in a supercell of 104 atoms whose images lie 10.6 Å apart. There, at one mean-value k-point, away from Γ, VASP relaxed eleven defect structures with PBEsol, and then, with r²SCAN, the best at each charge that the defect held. A relaxation stops, often at its first step in the second functional, once it is predicted to gain under 4 meV more in the first or 8 meV in the second, and that gain is counted. One that runs out of steps may have up to 50 meV left. The size correction (after Kumagai and Oba) uses a static permittivity of 10.3 to 11.6 by axis.", "Only its likeliest places were calculated, so a lower one may have been missed. Only the nearest neighbours are listed, so longer bonds may be left out. HSE06 often makes so wide a gap too narrow, by a few tenths of an eV or, in the widest, by over 2 eV, so levels may lie further from one edge or both than is given, and one just inside the true gap may be missed. The edges' error also passes into the formation energies of charged states, and of those with a shallow or localised carrier.", "The remaining notes are on the crystal's structure and ground state.", "The gap of an oxide of Zn, Cd, In or tetravalent Sn in r²SCAN is often half the real one."], "structure": {"cell": {"a": 9.283, "b": 12.048, "c": 6.634, "beta": 98.36}, "sites": [["Cd", "4e", 0.0513, 0.1165, 0.1557], ["Cd", "4e", 0.2817, 0.0809, 0.666], ["Cd", "4e", 0.356, 0.692, 0.6305], ["As", "4e", 0.082, 0.6366, 0.8922], ["As", "4e", 0.3931, 0.0877, 0.187], ["O", "4e", 0.0764, 0.2043, 0.5972], ["O", "4e", 0.0787, 0.5669, 0.6697], ["O", "4e", 0.1204, 0.5624, 0.1089], ["O", "4e", 0.2115, 0.7345, 0.8759], ["O", "4e", 0.2644, 0.0761, 0.9812], ["O", "4e", 0.2921, 0.1341, 0.3617], ["O", "4e", 0.47, 0.5383, 0.7518], ["O", "4e", 0.477, 0.6813, 0.3457]], "relaxed_in": "r²SCAN", "starting_structure": "a measured one from the Crystallography Open Database"}, "values": {"host_band_gap_eV": 3.5, "stable_charges": [1, 0], "transition_levels": [{"charges": "+1/0", "above_valence_band_eV": 3.47, "below_conduction_band_eV": 0.04, "kind": "shallow donor"}], "formation_energy_with_fermi_level_at_valence_band_top_eV": {"+1": -2.26, "0": 1.21, "-1": 5.33}, "formation_energy_with_fermi_level_in_mid_gap_eV": -0.51, "growth_for_these_energies": {"favours_the_defect": "most", "chemical_potentials_from_elements_at_0_K_eV": {"H": -0.8}, "in_equilibrium_with": ["solid As₂O₃ from the Materials Project", "solid Cd₃As₂O₆ (structure by analogy)", "solid Cd₅(AsO₄)₃(OH) (structure by analogy)"]}}, "ground_state": {"method": "r²SCAN", "program": "our DFT code", "energy_above_hull_meV_per_atom": 0, "magnetic_order": "none"}, "notes_on_the_results": {"notes": ["Aligned by the mean electrostatic potential, HSE06's valence-band top lies 0.76 eV below r²SCAN's, and its conduction-band bottom 0.39 eV above r²SCAN's, whose gap is 2.36 eV with the supercell's settings. Unless it is said below, a deep level stays put while those edges move, so its depth changes by that edge's shift.", "The level (+1/0) is shallow: no deeper state of its electron was found by a search that began in PBEsol, and a hydrogen-like model with a calculated band mass of 0.32 free-electron masses binds it by roughly 0.037 eV. No negative state was found to be stable in the gap (though the crossing (+1/−1) lies only 0.29 eV inside the conduction band).", "At a charge of +1, it has 1 O at 1.00 Å.", "At a charge of −1 it or the atoms near it can rearrange, but the best such structure that was found misses being stable by 0.62 eV where it comes nearest: it has 3 Cd at 2.01 to 2.39 Å, and one Cd atom has moved 0.8 Å towards it.", "From H₂ gas at 1000 K and 1 bar, whatever else that would form, H⁺ costs −2.35 eV with the Fermi level at the valence-band top.", "H₂ and O₂ are taken as no richer than at 1000 K and 1 bar, and all else is at 0 K. Steam and hydrogen's other gaseous compounds are counted only as solids at 0 K, so in a crystal that hydrogen reduces easily the true formation energy is higher. With the Fermi level less than 2.26 eV above the valence-band top its energy is below zero, so it would form until it had pushed the Fermi level back."]}, "run_times": {"this_property": ["Our DFT code, r²SCAN single point (52 atoms, 12 k-points): 28 s on 4 vCPUs (AMD EPYC).", "Our DFT code, HSE06 single point with band energies (52 atoms, 12 k-points, bands at 1 k-point): 5.1 min on 32 vCPUs (AMD EPYC).", "Our DFT code, r²SCAN single point with band energies (52 atoms, 45 k-points, bands at 4 k-points): 31 s on 16 vCPUs (AMD EPYC).", "Our DFT code, r²SCAN DFPT Γ-point phonons, permittivity and Born charges with their ground state (52 atoms, 24 k-points, further k-points of its own for the field's response): 10 min on 16 vCPUs (AMD EPYC).", "pydefect, finite-size charge corrections, 11 runs: 2 to 3 s each on 4 vCPUs (AMD EPYC), summing to 30 s.", "Its runs, timed or not, include those on the perfect crystal, and any on an element, but not those behind its hull of competing phases."]}}